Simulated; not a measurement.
{"formula": "Zr2Pd9Sn", "space_group": "P4/mmm", "property": "Bader charges", "method": {"name": "r²SCAN, with Bader's analysis of the density", "program": "our DFT code", "known_error": "In our tests on over 100 crystals, our DFT code's and VASP's mean charges of an element differed by 0.01 e in the median, and by about 0.3 e at most, in perchlorates, where our DFT code's match a calculation with all the electrons."}, "notes": ["Sites are numbered by element in the order of the structure's list, and are given only where an element's atoms differ by 0.05 e or more.", "A Bader charge is not an oxidation state: in a salt it's usually smaller, and in an alloy it also counts how the atoms share the space.", "Our own script averages the atoms' charges, and gives any maximum of the density on a bond between two like atoms of a non-metal or metalloid to those atoms.", "Electrons between the atoms, as in an electride, count as an atom's unless the density has a maximum there.", "The values leave out spin–orbit coupling."], "structure": {"cell": {"a": 3.999, "c": 11.999}, "sites": [["Zr", "2g", 0, 0, 0.3329], ["Pd", "1c", 0.5, 0.5, 0], ["Pd", "2e", 0, 0.5, 0.5], ["Pd", "2h", 0.5, 0.5, 0.3339], ["Pd", "4i", 0, 0.5, 0.1695], ["Sn", "1a", 0, 0, 0]], "relaxed_in": "r²SCAN", "starting_structure": "a calculated one from the Alexandria database"}, "values": {"mean_charges_e": {"Zr": 1.81, "Pd": -0.49, "Sn": 0.81}, "charges_of_unlike_sites_e": {"Pd1": -0.33, "Pd2": -0.6, "Pd3": -0.57, "Pd4": -0.45}, "mean_basin_volumes_Å3": {"Zr": 12.4, "Pd": 16.8, "Sn": 15.9}}, "ground_state": {"method": "r²SCAN", "program": "our DFT code", "energy_above_hull_meV_per_atom": 0, "magnetic_order": "none"}, "run_times": {"this_property": ["Our DFT code, r²SCAN single point with Bader charges (12 atoms, 486 k-points): 39 s on 4 vCPUs (AMD EPYC)."]}}